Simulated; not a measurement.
{"formula": "MgCu15Zn4", "space_group": "P4/mmm", "property": "electric field gradients and quadrupole couplings", "method": {"name": "r²SCAN", "program": "dft", "known_error": "In our tests on 74 crystals, 83 quadrupole couplings of various elements lay typically 10% from the measured ones, and within 25% four times in five, though small ones can be far off."}, "notes": ["The gradients are for atoms at rest. Vzz is the tensor's principal value of largest size. A coupling is the size of eQVzz/h, for the isotope's tabulated quadrupole moment Q (Stone, IAEA, INDC(NDS)-0833, 2021). A site's number counts its element's sites in the structure's order."], "caution": "Some of these results are doubtful; see the notes after them.", "structure": {"cell": {"a": 3.653, "c": 18.138}, "sites": [["Mg", "1a", 0, 0, 0], ["Cu", "1c", 0.5, 0.5, 0], ["Cu", "2e", 0, 0.5, 0.5], ["Cu", "2h", 0.5, 0.5, 0.2039], ["Cu", "2h", 0.5, 0.5, 0.4013], ["Cu", "4i", 0, 0.5, 0.1051], ["Cu", "4i", 0, 0.5, 0.3025], ["Zn", "2g", 0, 0, 0.2037], ["Zn", "2g", 0, 0, 0.4013]], "relaxed_in": "r²SCAN", "starting_structure": "a calculated one from the Alexandria database"}, "values": {"sites": {"Mg": {"Vzz_1e21_V_per_m2": 0.2, "asymmetry": 0.0, "isotope": "25Mg", "quadrupole_coupling_size_MHz": 0.969, "highest_NQR_line_MHz": 0.291}, "Cu1": {"Vzz_1e21_V_per_m2": -2.55, "asymmetry": 0.0, "Vzz_axis": "along c", "isotope": "63Cu", "quadrupole_coupling_size_MHz": 13.6, "highest_NQR_line_MHz": 6.79}, "Cu2": {"Vzz_1e21_V_per_m2": -1.93, "asymmetry": 0.04, "Vzz_axis": "at right angles to c", "isotope": "63Cu", "quadrupole_coupling_size_MHz": 10.3, "highest_NQR_line_MHz": 5.13}, "Cu3": {"Vzz_1e21_V_per_m2": -1.7, "asymmetry": 0.0, "Vzz_axis": "along c", "isotope": "63Cu", "quadrupole_coupling_size_MHz": 9.05, "highest_NQR_line_MHz": 4.53}, "Cu4": {"Vzz_1e21_V_per_m2": -1.77, "asymmetry": 0.0, "Vzz_axis": "along c", "isotope": "63Cu", "quadrupole_coupling_size_MHz": 9.41, "highest_NQR_line_MHz": 4.7}, "Cu5": {"Vzz_1e21_V_per_m2": -1.81, "asymmetry": 0.05, "Vzz_axis": "at right angles to c", "isotope": "63Cu", "quadrupole_coupling_size_MHz": 9.65, "highest_NQR_line_MHz": 4.83}, "Cu6": {"Vzz_1e21_V_per_m2": -1.89, "asymmetry": 0.01, "Vzz_axis": "at right angles to c", "isotope": "63Cu", "quadrupole_coupling_size_MHz": 10.0, "highest_NQR_line_MHz": 5.02}, "Zn1": {"Vzz_1e21_V_per_m2": null}, "Zn2": {"Vzz_1e21_V_per_m2": 0.09, "asymmetry": 0.0, "isotope": "67Zn", "quadrupole_coupling_size_MHz": 0.252, "highest_NQR_line_MHz": 0.076}}}, "ground_state": {"method": "r²SCAN", "program": "dft", "energy_above_hull_meV_per_atom": 14, "magnetic_order": "none"}, "notes_on_the_results": {"notes": ["In 10²¹ V/m², Vzz comes out as −0.15 (asymmetry 0.00) at Zn1. That isn't given as a value, since it changes much with the k-points.", "By Löwdin's projections, Cu1's d orbitals hold 9.83 electrons, and dxy + dx²−y² − (dxz + dyz)/2 − dz² is +0.01, with z along the axis of Vzz; Cu2's d orbitals hold 9.81 electrons, and dxy + dx²−y² − (dxz + dyz)/2 − dz² is 0.00, with z along the axis of Vzz; Cu6's d orbitals hold 9.81 electrons, and dxy + dx²−y² − (dxz + dyz)/2 − dz² is 0.00, with z along the axis of Vzz. These counts move charge from anions to cations, so they compare only between sites with like neighbours, and to about 0.03 electron. A positive imbalance makes Vzz more positive, but uneven p orbitals, which aren't counted, often outweigh it.", "At Mg and Zn2, a coarser mesh of k-points may change the gradient by up to a quarter, or by 0.04 × 10²¹ V/m² where it is small."]}, "run_times": {"this_property": ["r²SCAN single point with electric field gradients, 2 runs (20 atoms): 18 s (392 k-points) and 45 s (784 k-points) on 16 vCPUs (Intel Xeon).", "r²SCAN single point (20 atoms, 900 k-points): 50 s on 16 vCPUs (Intel Xeon).", "Together these used 30 vCPU-minutes."]}}